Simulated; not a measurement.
{"material": "amorphous SiO₂/largely crystalline HfO₂ with an oxide layer of 50% Nb and 50% Zr, at 10.9×10¹⁴ cations/cm²", "family": "thinner and thicker dipole layers between amorphous silica and largely crystalline hafnia", "design": {"dopant": "Zr", "codopant": "Nb", "share": 50, "cations": 12}, "added_cations_1e14_per_cm2": {"Nb": 5.44, "Zr": 5.44}, "method": "Learned potentials made this structure. NEP89 quenched the two films, and PET-MAD relaxed them, and then, with every mass set to 25 u, melted the middle of the stack at 5000 K, held it at 3200 K for 4.5 ps, cooled it to 1400 K in 9 ps and then to 100 K, and relaxed it. r²SCAN at 500 eV (PAW, Γ point, dipole correction) then relaxed it for up to 12 steps, towards 0.12 eV/Å. Atoms tagged 0 stayed where the potentials put them, and those tagged 2 moved as one body. The undoped stacks' and crystalline oxides' values were calculated beforehand in the DFT code, with the same PAW files. A threshold shift is the vacuum step of a blank, which is the same stack with a layer of HfO₂, less this stack's. The blank's layer has as many cations as this one. What HSE06 adds to the blank is taken from a blank with eight. No cell was tested for whether bonds still join the silica to the hafnia.", "check_against_measurements": "At this dose the method failed its check. With La, Al and Y, mean shifts from the blank were 0.37 V off, where predicting no shift gives 0.29, though the three came out in the measured order. From the stack with no layer, which wasn't the check's zero, they were 0.20 V off. The measured values were interpolated or scaled from other doses, and the other elements and quantities are unchecked at this one. No measured shift was compared for Nb. No measured shift was compared for Zr.", "limits": "There is no silicon channel, gate metal or fixed charge, and the layer was put at the interface by hand. The potentials have no explicit long-range electrostatics. PET-MAD's energies favour large dipoles more than r²SCAN's do, so it probably exaggerates differences between layers. The slab's free faces can set its gap. The melt's height is fixed by an assumed volume for each oxide, which the added thickness mostly repeats.", "note": "This is one small glass. Its step scatters from glass to glass by 0.6 to 1.2 V, depending on the layer, so only the mean of many is a prediction. A state's shares are as the DFT code divides it among the atoms, and another division would give other shares.", "zero_of_the_shifts": "The blank only adds HfO₂ to HfO₂, which should shift nothing, yet its vacuum step lies 0.41 ± 0.05 V from that of the stack with no layer, for an unknown cause. So the zero of these shifts is unsure by about that much, and those from the blank were mostly more negative than the measured ones. This layer's mean shift is negative from the blank and positive from the stack with no layer, so the calculation doesn't show which way it moves a threshold.", "threshold_shift_of_all_cells_V": {"mean": -0.252, "standard_error": 0.07, "cells": 127, "mean_from_the_stack_with_no_layer": 0.148}, "r2SCAN": {"vacuum_step_hafnia_less_silica_eV": -1.939, "slab_gap_eV": 3.024, "highest_filled_state_shares": {"O": 0.95, "Si": 0.0, "Hf": 0.04, "Nb": 0.01, "Zr": 0.0}, "lowest_empty_state_shares": {"O": 0.33, "Si": 0.0, "Hf": 0.05, "Nb": 0.6, "Zr": 0.03}, "threshold_shift_V": 0.191, "largest_force_left_eV_per_angstrom": 0.081, "dopants": {"Nb": {"effective_coordination_number": 4.8, "oxygen_bond_angstrom": 1.925, "share_of_its_oxygens_on_Si": 0.11, "share_of_its_oxygens_on_Hf": 0.56}, "Zr": {"effective_coordination_number": 5.1, "oxygen_bond_angstrom": 2.084, "share_of_its_oxygens_on_Si": 0.53, "share_of_its_oxygens_on_Hf": 0.2}}, "Si_O_Si_bridges": 39, "oxygens_on_one_Si": 18, "O_O_bonds": 0}, "structure_from_the_learned_potentials": {"cell_angstrom": [10.5, 10.5, 31.0], "elements": "O Si O O O Si Si Si Si O O Si O O O O Si O O O O O O Si O Si O O O O O Si O O O O Si O O Si O O Si O Si Si O O O Si Si Si Si O Si Si O Si O O O Si Si O O O O O O O O O O Hf O O O Hf Hf Hf O O O Hf O O O O Hf Hf Hf Hf O Hf Hf O O O O O Hf Hf O O O Hf Hf Hf O O O O O O O Hf O O O O O O O Hf O O Hf Hf Hf O O Hf O O O O Hf O O O O O O Hf O O O O O O O O O O Nb O O O O Zr O O Zr Nb O O O Zr Zr O O O Zr O O Zr O Nb Nb O Nb O Nb", "tags": "100111011111110000011000110101110111101010111000010100011101000001110001222211122121211111112122112221212221222211121112211212122111221122112212111111111111111111111111111111111111111", "positions_angstrom": [[6.01, 1.027, 10.134], [4.524, 10.298, 5.855], [1.972, 4.996, 6.401], [3.505, 0.193, 9.812], [4.891, 5.209, 10.541], [2.833, 1.954, 12.906], [3.104, 3.962, 6.972], [10.04, 5.621, 13.919], [5.904, 8.546, 11.027], [0.502, 8.091, 10.734], [8.467, 5.12, 13.867], [0.481, 8.216, 12.369], [4.077, 1.354, 12.043], [9.963, 3.756, 10.875], [4.598, 0.019, 7.493], [3.506, 0.895, 5.192], [0.924, 6.164, 6.866], [7.426, 4.479, 6.248], [9.435, 8.549, 8.565], [0.507, 4.611, 13.117], [7.011, 9.63, 11.526], [1.912, 10.171, 6.797], [0.801, 6.593, 8.436], [9.848, 1.529, 6.2], [3.524, 1.487, 15.998], [9.504, 2.232, 16.798], [3.828, 8.836, 5.631], [10.093, 2.194, 13.157], [4.62, 3.964, 6.304], [3.967, 3.285, 17.583], [7.493, 4.636, 10.963], [10.282, 7.413, 9.442], [3.237, 8.404, 8.15], [3.474, 5.237, 15.837], [7.693, 1.685, 11.997], [5.922, 5.351, 12.963], [4.465, 1.338, 10.478], [7.57, 10.186, 7.448], [1.772, 2.648, 11.853], [2.565, 8.672, 6.675], [10.29, 9.615, 12.814], [9.697, 3.078, 6.606], [0.33, 3.296, 12.189], [6.613, 7.102, 11.082], [6.221, 5.564, 11.397], [2.15, 1.126, 6.075], [9.974, 0.565, 7.513], [9.91, 5.659, 6.482], [6.497, 2.114, 6.836], [4.653, 4.215, 9.311], [7.138, 0.727, 6.265], [7.396, 0.586, 10.873], [8.919, 4.444, 6.954], [8.658, 4.427, 8.573], [4.135, 9.626, 8.778], [8.886, 4.754, 10.134], [5.366, 8.862, 9.528], [3.872, 6.81, 15.878], [6.092, 4.233, 8.45], [1.993, 8.246, 12.934], [2.488, 2.455, 6.971], [8.942, 10.105, 8.331], [6.124, 3.7, 6.907], [1.508, 7.546, 6.192], [8.492, 1.073, 5.42], [9.33, 6.307, 10.142], [8.579, 0.312, 9.769], [10.163, 7.043, 13.159], [3.309, 4.565, 8.437], [6.03, 0.002, 5.319], [0.724, 1.404, 5.342], [4.217, 2.767, 9.832], [3.605, 2.737, 23.99], [5.355, 3.854, 24.271], [0.109, 5.264, 23.789], [5.349, 5.225, 25.74], [1.394, 9.168, 21.897], [7.24, 0.225, 21.611], [6.982, 5.216, 21.695], [7.108, 1.271, 25.381], [7.106, 0.014, 23.799], [7.982, 1.191, 19.925], [1.854, 10.475, 25.753], [5.344, 2.924, 19.549], [7.103, 7.988, 23.982], [5.43, 9.361, 22.179], [1.87, 6.622, 21.826], [8.844, 0.871, 17.263], [3.345, 5.186, 18.092], [3.914, 0.511, 21.718], [0.013, 5.621, 21.64], [1.824, 2.71, 20.524], [3.594, 5.265, 23.79], [9.001, 2.855, 20.464], [8.859, 3.853, 24.274], [8.852, 5.228, 25.741], [5.689, 1.472, 21.65], [5.204, 4.157, 22.094], [8.861, 10.475, 25.751], [5.356, 10.476, 25.754], [5.353, 9.106, 24.281], [3.589, 5.424, 21.64], [3.602, 0.013, 23.797], [3.522, 9.428, 20.461], [0.108, 2.738, 23.992], [3.599, 6.516, 25.375], [1.856, 3.855, 24.278], [10.456, 0.31, 21.792], [0.107, 0.015, 23.793], [0.102, 7.989, 23.985], [5.359, 2.418, 25.801], [1.848, 7.668, 25.804], [6.344, 9.779, 19.902], [5.456, 6.616, 21.672], [5.363, 4.884, 18.813], [3.607, 1.268, 25.381], [8.428, 5.595, 18.269], [2.055, 1.39, 18.689], [8.552, 6.5, 21.111], [1.858, 2.418, 25.808], [5.354, 7.665, 25.803], [1.609, 3.982, 17.506], [3.734, 2.007, 20.356], [7.101, 6.518, 25.37], [5.181, 10.215, 14.19], [7.098, 5.264, 23.785], [5.246, 8.208, 20.443], [8.854, 9.106, 24.277], [0.108, 1.267, 25.381], [3.525, 6.972, 19.99], [6.75, 7.242, 19.246], [7.299, 0.176, 18.27], [7.11, 2.739, 23.987], [8.849, 7.668, 25.802], [4.627, 8.56, 12.025], [1.903, 4.049, 22.174], [1.852, 9.106, 24.278], [3.601, 7.989, 23.991], [0.505, 1.791, 16.134], [3.058, 4.392, 19.96], [1.852, 5.226, 25.752], [8.857, 2.418, 25.808], [8.91, 9.458, 22.094], [0.102, 6.52, 25.375], [7.142, 3.758, 20.292], [6.02, 1.706, 18.243], [9.62, 3.279, 18.038], [2.112, 0.655, 13.644], [0.151, 4.264, 20.219], [6.68, 9.778, 16.524], [1.527, 8.988, 18.663], [8.703, 9.144, 19.08], [7.342, 8.21, 14.027], [0.479, 9.504, 15.796], [2.213, 2.15, 17.108], [8.892, 4.226, 22.156], [6.149, 4.87, 16.022], [1.689, 6.404, 17.769], [10.449, 5.662, 15.499], [10.44, 5.192, 17.408], [8.873, 1.582, 22.145], [6.183, 2.481, 14.581], [3.69, 8.909, 13.664], [6.603, 5.928, 17.616], [4.593, 6.843, 17.359], [8.406, 0.576, 14.415], [7.194, 7.13, 16.388], [0.123, 0.402, 14.226], [4.597, 3.248, 15.455], [4.78, 7.318, 14.631], [0.111, 1.615, 20.26], [9.948, 7.372, 17.566], [7.968, 2.61, 13.798], [8.816, 3.025, 15.587], [3.364, 3.092, 13.912], [6.834, 6.299, 14.486], [2.684, 7.95, 15.806], [8.807, 7.39, 19.302], [6.91, 9.877, 14.721], [0.156, 7.201, 20.142], [1.949, 8.111, 20.448], [1.94, 1.228, 21.948], [1.074, 8.247, 17.034]]}, "structure_after_r2SCAN": {"cell_angstrom": [10.5, 10.5, 31.0], "elements": "O Si O O O Si Si Si Si O O Si O O O O Si O O O O O O Si O Si O O O O O Si O O O O Si O O Si O O Si O Si Si O O O Si Si Si Si O Si Si O Si O O O Si Si O O O O O O O O O O Hf O O O Hf Hf Hf O O O Hf O O O O Hf Hf Hf Hf O Hf Hf O O O O O Hf Hf O O O Hf Hf Hf O O O O O O O Hf O O O O O O O Hf O O Hf Hf Hf O O Hf O O O O Hf O O O O O O Hf O O O O O O O O O O Nb O O O O Zr O O Zr Nb O O O Zr Zr O O O Zr O O Zr O Nb Nb O Nb O Nb", "tags": "100111011111110000011000110101110111101010111000010100011101000001110001222211122121211111112122112221212221222211121112211212122111221122112212111111111111111111111111111111111111111", "positions_angstrom": [[6.044, 1.004, 10.045], [4.524, 10.298, 5.855], [1.972, 4.996, 6.401], [3.521, 0.176, 9.83], [4.891, 5.123, 10.58], [2.946, 2.126, 12.8], [3.104, 3.962, 6.972], [10.191, 5.759, 13.847], [5.895, 8.584, 11.006], [0.551, 8.112, 10.686], [8.61, 5.32, 13.67], [0.572, 8.362, 12.299], [4.188, 1.476, 11.975], [10.043, 3.89, 10.795], [4.598, 0.019, 7.493], [3.506, 0.895, 5.192], [0.924, 6.164, 6.866], [7.426, 4.479, 6.248], [9.435, 8.549, 8.565], [0.662, 4.788, 12.994], [7.076, 9.625, 11.428], [1.912, 10.171, 6.797], [0.801, 6.593, 8.436], [9.848, 1.529, 6.2], [3.759, 1.748, 15.803], [9.681, 2.495, 16.514], [3.828, 8.836, 5.631], [10.17, 2.386, 12.996], [4.62, 3.964, 6.304], [4.195, 3.597, 17.322], [7.52, 4.654, 10.97], [10.293, 7.436, 9.426], [3.237, 8.404, 8.15], [3.632, 5.545, 15.61], [7.708, 1.74, 11.886], [6.007, 5.185, 13.021], [4.514, 1.338, 10.406], [7.57, 10.186, 7.448], [1.884, 2.793, 11.732], [2.565, 8.672, 6.675], [10.375, 9.783, 12.656], [9.697, 3.078, 6.606], [0.46, 3.472, 12.074], [6.494, 7.093, 11.277], [6.2, 5.5, 11.448], [2.15, 1.126, 6.075], [9.974, 0.565, 7.513], [9.91, 5.659, 6.482], [6.497, 2.114, 6.836], [4.656, 4.198, 9.289], [7.138, 0.727, 6.265], [7.427, 0.599, 10.804], [8.919, 4.444, 6.954], [8.658, 4.427, 8.573], [4.135, 9.626, 8.778], [8.893, 4.822, 10.106], [5.39, 8.823, 9.48], [4.086, 7.102, 15.618], [6.092, 4.233, 8.45], [2.086, 8.447, 12.821], [2.488, 2.455, 6.971], [8.942, 10.105, 8.331], [6.124, 3.7, 6.907], [1.508, 7.546, 6.192], [8.492, 1.073, 5.42], [9.276, 6.386, 10.121], [8.634, 0.345, 9.746], [10.318, 7.231, 13.196], [3.309, 4.565, 8.437], [6.03, 0.002, 5.319], [0.724, 1.404, 5.342], [4.228, 2.719, 9.694], [3.805, 3.127, 23.653], [5.555, 4.243, 23.935], [0.308, 5.653, 23.453], [5.548, 5.614, 25.404], [1.631, 9.577, 21.599], [7.448, 0.614, 21.278], [7.204, 5.578, 21.364], [7.308, 1.66, 25.044], [7.305, 0.404, 23.462], [8.236, 1.531, 19.601], [2.054, 10.864, 25.416], [5.55, 3.248, 19.268], [7.302, 8.377, 23.645], [5.632, 9.745, 21.848], [2.104, 7.004, 21.547], [9.105, 1.089, 16.966], [3.579, 5.498, 17.827], [4.103, 0.866, 21.367], [0.249, 5.98, 21.318], [2.061, 3.08, 20.171], [3.793, 5.654, 23.453], [9.201, 3.244, 20.074], [9.058, 4.242, 23.938], [9.052, 5.617, 25.405], [5.878, 1.861, 21.261], [5.412, 4.528, 21.779], [9.06, 10.864, 25.414], [5.555, 10.865, 25.418], [5.552, 9.495, 23.945], [3.833, 5.824, 21.324], [3.802, 0.403, 23.461], [3.735, 9.784, 20.126], [0.307, 3.127, 23.655], [3.798, 6.905, 25.038], [2.055, 4.244, 23.941], [10.647, 0.727, 21.467], [0.307, 0.405, 23.457], [0.301, 8.379, 23.648], [5.559, 2.807, 25.464], [2.047, 8.057, 25.468], [6.538, 10.157, 19.578], [5.683, 6.987, 21.351], [5.577, 5.234, 18.598], [3.806, 1.658, 25.044], [8.606, 5.888, 18.091], [2.222, 1.575, 18.354], [8.744, 6.892, 20.846], [2.058, 2.807, 25.471], [5.553, 8.055, 25.466], [1.828, 4.227, 17.48], [3.912, 2.288, 19.947], [7.3, 6.908, 25.034], [5.325, 10.442, 14.029], [7.298, 5.653, 23.449], [5.458, 8.576, 20.117], [9.053, 9.495, 23.941], [0.307, 1.656, 25.045], [3.739, 7.331, 19.698], [6.957, 7.61, 18.932], [7.494, 0.528, 17.956], [7.309, 3.128, 23.65], [9.048, 8.057, 25.465], [4.605, 8.824, 11.932], [2.006, 4.445, 21.814], [2.051, 9.495, 23.941], [3.8, 8.378, 23.654], [0.687, 2.14, 15.852], [3.338, 4.724, 19.71], [2.052, 5.615, 25.415], [9.056, 2.808, 25.471], [9.118, 9.852, 21.762], [0.301, 6.909, 25.038], [7.34, 4.091, 19.997], [6.301, 2.112, 17.92], [9.731, 3.526, 17.778], [2.243, 0.809, 13.528], [0.322, 4.758, 19.753], [6.876, 9.966, 16.322], [1.708, 9.307, 18.412], [8.904, 9.505, 18.819], [7.538, 8.436, 13.803], [0.644, 9.744, 15.58], [2.413, 2.433, 16.842], [9.133, 4.596, 21.802], [6.335, 5.116, 15.835], [1.919, 6.719, 17.531], [10.566, 5.7, 15.43], [10.661, 5.444, 17.386], [9.07, 1.969, 21.81], [6.327, 2.58, 14.446], [3.696, 9.283, 13.561], [6.825, 6.201, 17.369], [4.832, 7.152, 17.085], [8.528, 0.775, 14.22], [7.477, 7.338, 16.093], [0.165, 0.6, 14.047], [4.812, 3.527, 15.214], [4.985, 7.576, 14.367], [0.335, 2.047, 19.952], [10.146, 7.647, 17.356], [8.033, 2.883, 13.552], [8.884, 3.21, 15.327], [3.466, 3.304, 13.757], [6.989, 6.552, 14.248], [2.918, 8.278, 15.573], [8.994, 7.762, 19.043], [7.054, 10.081, 14.508], [0.363, 7.594, 19.906], [2.162, 8.472, 20.177], [2.16, 1.636, 21.622], [1.276, 8.516, 16.811]]}, "run_times": ["melt and quench of 2 cells with the learned potential PET-MAD, 64 runs (183 atoms): 2,606 to 5,944 s each on 4 vCPUs (AMD EPYC, Intel Xeon).", "r²SCAN relaxation, 127 runs (183 atoms): 111 to 763 s each on 16 vCPUs (AMD EPYC, Intel Xeon).", "HSE06 single point, 4 runs (183 atoms): 611 to 882 s each on 16 vCPUs (AMD EPYC, Intel Xeon)."]}